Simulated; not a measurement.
{"material": "amorphous SiO₂/largely crystalline HfO₂ with an oxide layer of 75% Ti and 25% Nb", "family": "dipole layers between amorphous silica and largely crystalline hafnia", "design": {"dopant": "Ti", "codopant": "Nb", "share": 25}, "added_cations_1e14_per_cm2": {"Nb": 1.81, "Ti": 5.44}, "method": "Learned potentials made this structure. NEP89 quenched the two films, and PET-MAD relaxed them, and then, with every mass set to 25 u, melted the middle of the stack at 5000 K, held it at 3200 K for 4.5 ps, cooled it to 1400 K in 9 ps and then to 100 K, and relaxed it. r²SCAN at 500 eV (PAW, Γ point, dipole correction) then relaxed it for up to 12 steps, towards 0.12 eV/Å. Atoms tagged 0 stayed where the potentials put them, and those tagged 2 moved as one body. The undoped stacks' and crystalline oxides' values were calculated beforehand in the DFT code, with the same PAW files. A threshold shift is the vacuum step of a blank, which is the same stack with a layer of HfO₂, less this stack's.", "check_against_measurements": "This method missed its check: for six elements, differences between mean shifts were 0.32 V off, where 0.25 was allowed and predicting no change gives 0.44. That supports a large change's direction, and not its size. The other quantities are unchecked. No measured shift was compared for Nb. Measured with Ti alone, in other stacks: about +0.25 V for 1 nm of its oxide (Maeng et al., Applied Physics Letters 96, 082905, 2010).", "limits": "There is no silicon channel, gate metal or fixed charge, and the layer was put at the interface by hand. The potentials have no explicit long-range electrostatics. PET-MAD's energies favour large dipoles more than r²SCAN's do, so it probably exaggerates differences between layers. The slab's free faces can set its gap. The melt's height is fixed by an assumed volume for each oxide, which the added thickness mostly repeats.", "note": "This is one small glass. Its step scatters from glass to glass by 0.6 to 1.2 V, depending on the layer, so only the mean of many is a prediction. A state's shares are as the DFT code divides it among the atoms, and another division would give other shares.", "zero_of_the_shifts": "The blank only adds HfO₂ to HfO₂, which should shift nothing, yet its vacuum step lies 0.26 ± 0.05 V from that of the stack with no layer, for an unknown cause. So the zero of these shifts is unsure by about that much, and those from the blank were mostly more negative than the measured ones. This layer's mean shift is negative from the blank and positive from the stack with no layer, so the calculation doesn't show which way it moves a threshold.", "threshold_shift_of_all_cells_V": {"mean": -0.107, "standard_error": 0.066, "cells": 125, "mean_from_the_stack_with_no_layer": 0.155}, "r2SCAN": {"vacuum_step_hafnia_less_silica_eV": -1.648, "slab_gap_eV": 3.678, "highest_filled_state_shares": {"Si": 0.0, "O": 0.95, "Hf": 0.04, "Nb": 0.0, "Ti": 0.01}, "lowest_empty_state_shares": {"Si": 0.02, "O": 0.24, "Hf": 0.0, "Nb": 0.08, "Ti": 0.65}, "threshold_shift_V": -0.444, "largest_force_left_eV_per_angstrom": 0.062, "dopants": {"Nb": {"effective_coordination_number": 4.87, "oxygen_bond_angstrom": 1.929, "share_of_its_oxygens_on_Si": 0.5, "share_of_its_oxygens_on_Hf": 0.5}, "Ti": {"effective_coordination_number": 3.98, "oxygen_bond_angstrom": 1.828, "share_of_its_oxygens_on_Si": 0.48, "share_of_its_oxygens_on_Hf": 0.38}}, "Si_O_Si_bridges": 40, "oxygens_on_one_Si": 16, "O_O_bonds": 0}, "structure_from_the_learned_potentials": {"cell_angstrom": [10.5, 10.5, 29.0], "elements": "Si O Si Si Si O O O O Si O O Si O O O O O Si O O Si O O Si Si O Si O Si O O O O Si O O Si O Si O O O Si Si O Si Si Si O Si O O O Si O O O O O O O O Si O O O O O Si O O O Hf Hf Hf Hf Hf Hf O Hf O Hf O O O O O Hf Hf O O O O Hf O O O Hf O O O O O Hf O O O O Hf Hf Hf Hf O O O O O O O O Hf O Hf O O O Hf O O O O Hf O O O O Hf O Hf O O Hf O Nb O O O O O O O Ti O O O Ti Ti O O O Ti Ti O Nb Ti O O O", "tags": "1111011000111011111000110010011000100100011110010011110001100100001101111212212111112121222112222111121212112122121122111121122111221122222212221111111111111111111111111", "positions_angstrom": [[9.569, 8.387, 11.74], [10.197, 9.877, 11.52], [7.335, 9.677, 13.069], [2.446, 7.496, 9.445], [8.864, 7.868, 6.276], [10.13, 2.033, 11.757], [1.565, 6.462, 10.326], [5.533, 2.681, 6.614], [7.373, 4.471, 5.974], [2.384, 2.802, 8.829], [4.386, 1.726, 14.081], [9.178, 3.863, 10.182], [6.616, 5.033, 13.167], [10.433, 10.126, 8.504], [5.13, 10.496, 10.448], [8.801, 1.036, 9.784], [8.884, 8.055, 10.321], [3.17, 1.593, 9.564], [7.769, 7.476, 9.3], [9.747, 3.645, 5.325], [7.304, 3.575, 8.418], [9.928, 2.061, 5.705], [6.311, 8.047, 9.736], [0.027, 7.177, 12.283], [4.35, 5.27, 8.734], [6.373, 3.944, 7.124], [3.087, 8.225, 14.142], [0.784, 9.171, 7.492], [3.167, 4.187, 8.614], [1.15, 6.056, 11.825], [7.871, 6.36, 15.602], [6.188, 0.344, 5.595], [8.029, 0.079, 7.44], [1.421, 7.861, 8.178], [0.017, 3.359, 10.895], [2.064, 2.247, 7.366], [4.922, 0.519, 7.947], [5.197, 3.64, 10.974], [10.311, 8.581, 6.355], [8.949, 4.845, 6.106], [3.718, 6.763, 8.813], [1.99, 8.273, 16.584], [8.503, 8.502, 12.981], [8.478, 4.548, 8.944], [4.71, 1.15, 9.434], [1.906, 10.106, 6.809], [2.13, 1.106, 6.233], [9.273, 0.724, 11.319], [5.07, 1.144, 6.447], [5.334, 5.141, 7.465], [4.194, 1.249, 15.641], [3.235, 8.519, 10.458], [5.545, 2.44, 9.939], [7.769, 5.886, 9.465], [7.746, 10.481, 5.834], [3.649, 1.097, 5.649], [9.071, 6.394, 5.601], [5.106, 5.02, 10.132], [3.775, 3.366, 11.719], [9.815, 1.931, 7.334], [0.899, 1.515, 5.234], [1.613, 2.913, 13.894], [9.45, 4.824, 7.663], [9.256, 0.728, 8.273], [8.181, 7.773, 7.761], [7.981, 8.925, 5.395], [0.533, 4.57, 11.818], [6.34, 3.868, 12.075], [8.751, 1.072, 5.117], [2.418, 9.188, 15.277], [7.925, 0.428, 12.187], [1.075, 3.032, 9.728], [3.463, 6.102, 18.139], [7.05, 9.162, 23.454], [8.73, 7.691, 18.524], [8.8, 6.578, 22.355], [5.298, 1.326, 22.352], [3.778, 4.912, 19.835], [5.298, 6.576, 22.356], [3.272, 2.457, 16.287], [6.921, 4.997, 19.76], [7.255, 10.129, 14.615], [9.168, 2.33, 18.238], [8.835, 9.087, 19.964], [1.797, 10.457, 23.823], [8.556, 3.858, 19.541], [0.053, 5.169, 21.875], [1.804, 1.06, 20.199], [0.05, 9.165, 23.454], [1.798, 6.576, 22.359], [0.046, 10.419, 21.87], [8.863, 1.173, 20.184], [2.996, 3.645, 18.503], [3.547, 10.414, 21.868], [0.049, 3.912, 23.456], [7.05, 2.439, 22.064], [1.797, 2.763, 23.88], [5.288, 6.401, 20.073], [1.862, 7.514, 18.557], [3.093, 0.573, 18.047], [8.71, 6.359, 20.244], [8.8, 8.014, 23.881], [8.205, 3.534, 16.926], [5.298, 10.455, 23.825], [7.208, 10.442, 19.727], [0.05, 7.695, 22.064], [1.737, 4.958, 16.088], [5.617, 0.97, 16.349], [8.797, 10.455, 23.829], [1.802, 2.05, 18.026], [8.8, 1.327, 22.354], [3.549, 9.162, 23.453], [0.121, 10.157, 19.772], [1.799, 8.016, 23.883], [0.112, 8.694, 18.163], [1.796, 6.05, 20.165], [7.051, 10.412, 21.869], [3.548, 7.688, 22.067], [1.77, 8.928, 20.01], [0.088, 0.791, 18.156], [3.459, 10.339, 15.536], [3.624, 4.531, 16.652], [0.048, 2.447, 22.061], [5.249, 7.306, 17.839], [5.321, 0.593, 20.144], [7.05, 7.689, 22.065], [8.796, 5.205, 23.826], [3.485, 10.227, 19.722], [3.88, 8.476, 18.734], [5.567, 4.635, 17.325], [5.299, 2.763, 23.878], [3.545, 5.162, 21.872], [10.356, 5.016, 19.769], [5.395, 3.796, 20.042], [7.046, 5.163, 21.87], [3.548, 2.44, 22.065], [5.297, 5.204, 23.828], [3.548, 3.911, 23.456], [8.8, 2.763, 23.882], [1.796, 1.328, 22.35], [3.826, 4.485, 14.501], [5.299, 8.014, 23.879], [7.049, 3.911, 23.454], [1.799, 5.206, 23.835], [3.832, 6.462, 14.074], [4.354, 6.486, 15.879], [2.378, 6.02, 12.859], [10.298, 7.447, 15.163], [5.381, 6.2, 13.072], [5.655, 8.633, 16.327], [6.713, 8.848, 18.541], [7.683, 0.784, 17.914], [3.332, 3.046, 13.46], [7.185, 6.31, 18.108], [5.958, 9.042, 12.47], [10.43, 6.314, 18.284], [5.083, 8.802, 10.848], [9.063, 6.331, 14.294], [6.566, 4.314, 14.619], [0.293, 2.614, 16.59], [7.964, 5.826, 12.851], [10.478, 8.841, 16.179], [7.125, 4.781, 16.31], [0.416, 3.259, 19.085], [6.866, 9.988, 16.483], [0.678, 3.778, 15.26], [8.62, 8.962, 16.694], [9.815, 4.724, 14.553], [0.948, 9.873, 15.009]]}, "structure_after_r2SCAN": {"cell_angstrom": [10.5, 10.5, 29.0], "elements": "Si O Si Si Si O O O O Si O O Si O O O O O Si O O Si O O Si Si O Si O Si O O O O Si O O Si O Si O O O Si Si O Si Si Si O Si O O O Si O O O O O O O O Si O O O O O Si O O O Hf Hf Hf Hf Hf Hf O Hf O Hf O O O O O Hf Hf O O O O Hf O O O Hf O O O O O Hf O O O O Hf Hf Hf Hf O O O O O O O O Hf O Hf O O O Hf O O O O Hf O O O O Hf O Hf O O Hf O Nb O O O O O O O Ti O O O Ti Ti O O O Ti Ti O Nb Ti O O O", "tags": "1111011000111011111000110010011000100100011110010011110001100100001101111212212111112121222112222111121212112122121122111121122111221122222212221111111111111111111111111", "positions_angstrom": [[9.561, 8.397, 11.742], [10.194, 9.884, 11.523], [7.329, 9.691, 13.065], [2.448, 7.501, 9.442], [8.864, 7.868, 6.276], [10.126, 2.041, 11.758], [1.566, 6.473, 10.328], [5.533, 2.681, 6.614], [7.373, 4.471, 5.974], [2.384, 2.802, 8.829], [4.408, 1.742, 14.109], [9.178, 3.867, 10.177], [6.607, 5.051, 13.159], [10.433, 10.126, 8.504], [5.127, 10.506, 10.46], [8.802, 1.04, 9.783], [8.88, 8.061, 10.323], [3.17, 1.594, 9.567], [7.769, 7.48, 9.298], [9.747, 3.645, 5.325], [7.304, 3.575, 8.418], [9.928, 2.061, 5.705], [6.31, 8.062, 9.729], [0.019, 7.186, 12.282], [4.35, 5.27, 8.734], [6.373, 3.944, 7.124], [3.083, 8.216, 14.163], [0.784, 9.171, 7.492], [3.167, 4.187, 8.614], [1.142, 6.066, 11.823], [7.877, 6.361, 15.616], [6.188, 0.344, 5.595], [8.029, 0.079, 7.44], [1.421, 7.861, 8.178], [0.015, 3.364, 10.892], [2.064, 2.247, 7.366], [4.922, 0.519, 7.947], [5.204, 3.643, 10.972], [10.311, 8.581, 6.355], [8.949, 4.845, 6.106], [3.718, 6.763, 8.813], [1.981, 8.286, 16.594], [8.497, 8.519, 12.983], [8.474, 4.552, 8.943], [4.709, 1.153, 9.434], [1.906, 10.106, 6.809], [2.13, 1.106, 6.233], [9.271, 0.731, 11.319], [5.07, 1.144, 6.447], [5.334, 5.141, 7.465], [4.18, 1.25, 15.656], [3.237, 8.53, 10.45], [5.545, 2.447, 9.927], [7.763, 5.89, 9.465], [7.746, 10.481, 5.834], [3.649, 1.097, 5.649], [9.071, 6.394, 5.601], [5.104, 5.023, 10.132], [3.786, 3.366, 11.718], [9.815, 1.931, 7.334], [0.899, 1.515, 5.234], [1.623, 2.898, 13.902], [9.45, 4.824, 7.663], [9.256, 0.728, 8.273], [8.181, 7.773, 7.761], [7.981, 8.925, 5.395], [0.529, 4.579, 11.815], [6.355, 3.879, 12.066], [8.751, 1.072, 5.117], [2.406, 9.185, 15.282], [7.915, 0.436, 12.178], [1.071, 3.031, 9.725], [3.429, 6.112, 18.134], [7.016, 9.165, 23.454], [8.701, 7.69, 18.525], [8.766, 6.581, 22.355], [5.263, 1.329, 22.352], [3.741, 4.929, 19.839], [5.263, 6.579, 22.356], [3.264, 2.455, 16.31], [6.884, 5.0, 19.757], [7.242, 10.146, 14.613], [9.143, 2.343, 18.224], [8.805, 9.096, 19.954], [1.762, 10.46, 23.823], [8.518, 3.868, 19.521], [0.018, 5.172, 21.876], [1.771, 1.074, 20.198], [0.015, 9.168, 23.455], [1.763, 6.579, 22.359], [0.011, 10.422, 21.871], [8.836, 1.176, 20.185], [2.959, 3.66, 18.511], [3.512, 10.417, 21.868], [0.015, 3.916, 23.457], [7.015, 2.442, 22.065], [1.762, 2.766, 23.88], [5.26, 6.41, 20.068], [1.835, 7.529, 18.566], [3.032, 0.55, 18.041], [8.672, 6.364, 20.241], [8.766, 8.017, 23.882], [8.185, 3.536, 16.903], [5.263, 10.458, 23.825], [7.178, 10.448, 19.719], [0.015, 7.698, 22.064], [1.728, 4.962, 16.048], [5.588, 0.955, 16.389], [8.762, 10.458, 23.829], [1.774, 2.058, 18.034], [8.765, 1.33, 22.354], [3.515, 9.165, 23.453], [0.085, 10.171, 19.771], [1.764, 8.019, 23.883], [0.085, 8.694, 18.171], [1.761, 6.062, 20.168], [7.016, 10.415, 21.869], [3.513, 7.692, 22.067], [1.737, 8.939, 20.017], [0.059, 0.797, 18.15], [3.429, 10.354, 15.521], [3.603, 4.533, 16.658], [0.014, 2.45, 22.062], [5.214, 7.323, 17.841], [5.289, 0.599, 20.142], [7.015, 7.692, 22.066], [8.761, 5.208, 23.826], [3.453, 10.236, 19.719], [3.852, 8.489, 18.742], [5.539, 4.612, 17.327], [5.264, 2.766, 23.879], [3.51, 5.165, 21.873], [10.319, 5.022, 19.769], [5.355, 3.814, 20.055], [7.012, 5.166, 21.871], [3.513, 2.443, 22.065], [5.262, 5.207, 23.829], [3.513, 3.914, 23.456], [8.766, 2.766, 23.882], [1.761, 1.331, 22.351], [3.82, 4.489, 14.5], [5.264, 8.017, 23.879], [7.014, 3.914, 23.454], [1.764, 5.209, 23.836], [3.825, 6.451, 14.073], [4.347, 6.483, 15.881], [2.371, 6.034, 12.856], [10.298, 7.45, 15.164], [5.372, 6.204, 13.054], [5.633, 8.638, 16.328], [6.681, 8.85, 18.553], [7.674, 0.779, 17.91], [3.341, 3.042, 13.463], [7.149, 6.312, 18.093], [5.956, 9.047, 12.472], [10.394, 6.312, 18.284], [5.083, 8.806, 10.847], [9.061, 6.327, 14.303], [6.552, 4.335, 14.613], [0.277, 2.63, 16.598], [7.957, 5.851, 12.859], [10.457, 8.846, 16.18], [7.093, 4.792, 16.313], [0.38, 3.271, 19.088], [6.851, 9.987, 16.479], [0.67, 3.766, 15.246], [8.601, 8.959, 16.702], [9.807, 4.718, 14.54], [0.934, 9.864, 15.008]]}, "run_times": ["melt and quench of 2 cells with the learned potential PET-MAD, 64 runs (169 atoms): 2,472 to 5,498 s each on 4 vCPUs (AMD EPYC, Intel Xeon).", "r²SCAN relaxation, 127 runs (169 atoms): 113 to 826 s each on 16 vCPUs (AMD EPYC, Intel Xeon).", "HSE06 single point, 4 runs (169 atoms): 507 to 950 s each on 16 vCPUs (AMD EPYC, Intel Xeon)."]}